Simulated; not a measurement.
{"formula": "Gd3InN", "space_group": "Pm-3m", "property": "magnetic moments under pressure", "method": {"name": "r²SCAN, from cells of slightly less and more volume with the shape and atoms relaxed, at 0 K", "program": "dft", "known_error": "In our tests of r²SCAN on three strongly magnetic metals, the net moment's fall with pressure was within 12% of the measured one in two of them, but three times too small in YFe₂, and in 29 crystals whose d ln m/d ln V was 1 or more, another meta-GGA found no magnetic order in half, and typically differed by a factor of two in the rest."}, "notes": ["The remaining notes are on the crystal's structure and ground state.", "r²SCAN can choose the wrong magnetic order in a metal."], "values": {"log_moment_slope_with_log_volume": 0.11, "hydrostatic_bulk_modulus_GPa": 85.5}, "structure": {"cell": {"a": 4.876}, "sites": [["Gd", "3c", 0, 0.5, 0.5], ["In", "1a", 0, 0, 0], ["N", "1b", 0.5, 0.5, 0.5]], "relaxed_in": "r²SCAN", "starting_structure": "a measured one from the Crystallography Open Database"}, "ground_state": {"method": "r²SCAN", "program": "dft", "energy_above_hull_meV_per_atom": 0, "magnetic_order": "ferromagnetic"}, "notes_on_the_results": {"notes": ["With 2% less and more volume (steps of 0.02 in ln V), and the shape and atoms relaxed, in the same magnetic order, the pressure changes by +1.78 and −1.64 GPa, which is a bulk modulus of 85.5 GPa.", "The integral of the spin density's size, which is 4.55 μB per atom, changes by −0.22% when squeezed and by +0.21% when stretched, so d ln m/d ln V is 0.11. The net moment changes by −0.028 and +0.024 μB per formula unit."]}, "run_times": {"this_property": ["r²SCAN relaxation in a fixed cell, 2 runs (5 atoms, 686 k-points, spin-polarised, 1 step): 12 to 13 s each on 4 vCPUs (AMD EPYC).", "r²SCAN relaxation in a fixed cell (5 atoms, 686 k-points, spin-polarised, 1 step): 13 s on 16 vCPUs (AMD EPYC).", "Together these used 5.1 vCPU-minutes."]}}